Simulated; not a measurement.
{"formula": "Ca3Rh2Zn3", "space_group": "Cmcm", "property": "electric field gradients and quadrupole couplings", "method": {"name": "r²SCAN", "program": "dft", "known_error": "In our tests on 74 crystals, 83 quadrupole couplings of various elements lay typically 10% from the measured ones, and within 25% four times in five, though small ones can be far off."}, "notes": ["The gradients are for atoms at rest. Vzz is the tensor's principal value of largest size. A coupling is the size of eQVzz/h, for the isotope's tabulated quadrupole moment Q (Stone, IAEA, INDC(NDS)-0833, 2021). A site's number counts its element's sites in the structure's order."], "caution": "Some of these results are doubtful; see the notes after them.", "values": {"sites": {"Ca1": {"Vzz_1e21_V_per_m2": 2.47, "asymmetry": 0.0, "isotope": "43Ca", "quadrupole_coupling_size_MHz": 2.44, "highest_NQR_line_MHz": 0.523}, "Ca2": {"Vzz_1e21_V_per_m2": 1.99, "asymmetry": 0.99, "isotope": "43Ca", "quadrupole_coupling_size_MHz": 1.96, "highest_NQR_line_MHz": 0.376}, "Rh": {"Vzz_1e21_V_per_m2": -1.55, "asymmetry": 0.33}, "Zn1": {"Vzz_1e21_V_per_m2": -8.48, "asymmetry": 0.51, "Vzz_axis": "along c", "isotope": "67Zn", "quadrupole_coupling_size_MHz": 25.0, "highest_NQR_line_MHz": 7.17}, "Zn2": {"Vzz_1e21_V_per_m2": -3.48, "asymmetry": 0.7, "Vzz_axis": "along a", "isotope": "67Zn", "quadrupole_coupling_size_MHz": 10.3, "highest_NQR_line_MHz": 2.85}}}, "structure": {"cell": {"a": 4.382, "b": 10.343, "c": 14.861}, "sites": [["Ca", "4c", 0, 0.1217, 0.25], ["Ca", "8f", 0, 0.4151, 0.1033], ["Rh", "8f", 0, 0.2863, 0.5991], ["Zn", "4c", 0, 0.8139, 0.25], ["Zn", "8f", 0, 0.1311, 0.0381]], "relaxed_in": "r²SCAN", "starting_structure": "a calculated one from the Alexandria database"}, "ground_state": {"method": "r²SCAN", "program": "dft", "energy_above_hull_meV_per_atom": 14, "magnetic_order": "none"}, "notes_on_the_results": {"notes": ["At Ca1, Ca2 and Rh, a coarser mesh of k-points may change the gradient by up to a quarter, or by 0.04 × 10²¹ V/m² where it is small.", "Where the asymmetry is near 1, Vzz's sign and axis say little.", "The remaining notes are on the crystal's structure and ground state.", "Another structure of this formula, one from Alexandria in space group Pnma, lies 10 meV per atom below the crystal."]}, "run_times": {"this_property": ["r²SCAN single point with electric field gradients, 2 runs (16 atoms): 23 s (288 k-points) and 35 s (648 k-points) on 16 vCPUs (Intel Xeon)."]}}